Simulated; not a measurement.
{"title": "First ligand exchange, on α-cristobalite SiO₂(101) with 4.9 single silanols per nm²: Hf(NEt₂)₄ binds at O–H and loses NEt₂ as HNEt₂", "sort": "first ligand exchange", "process": "Steps of this sort occur in a precursor's half-cycle of atomic layer deposition. These molecules and this surface are one of many combinations that were calculated for comparison, and need not be a working process.", "equation": "O–H* + Hf(NEt₂)₄ → O–Hf(NEt₂)₃* + HNEt₂", "notation": "A star marks what is bound to the surface. NEt₂ is diethylamido.", "surface": "α-cristobalite SiO₂(101) with 4.9 single silanols per nm²", "molecules": ["Hf(NEt₂)₄, tetrakis(diethylamido)hafnium", "HNEt₂, diethylamine"], "series": [{"series": "on several surfaces: Hf(NEt₂)₄ binds at X–H and loses NEt₂ as HNEt₂", "what_changes": "the surface", "here": "α-cristobalite SiO₂(101) with 4.9 single silanols per nm²"}, {"series": "on α-cristobalite SiO₂(101) with 4.9 single silanols per nm²: M(NEt₂)₄ binds at O–H and loses NEt₂ as HNEt₂", "what_changes": "the central atom M", "here": "Hf"}, {"series": "on α-cristobalite SiO₂(101) with 4.9 single silanols per nm²: HfL₄ binds at O–H and loses L as HL", "what_changes": "the ligand L", "here": "NEt₂"}], "method": {"slab": "The slab was cut from the bulk crystal, with two sheets of tetrahedra. Its lowest layers are held at the bulk's places, and their cut bonds are capped with H. Its top was annealed with the learned potential PET-MAD-S 1.6, and r²SCAN+rVV10 then chose among several forms. The cell has r²SCAN+rVV10's own lattice constants. For this record DFT relaxed all but the 40 held atoms of the slab's 112 (Si₃₂H₁₆O₆₄), in a periodic cell of 12.86 by 12.86 Å at 99° (1.63 nm²) that is 30 Å high.", "dft": "Plane-wave PAW DFT in our DFT code, with a cutoff of 540 eV (around which the plane waves fade out), the Γ point alone, Gaussian smearing of 0.01 eV and a dipole correction. Each gas is one molecule in a box, at the same cutoff. Structures were converged on r²SCAN+rVV10's own forces, to 0.03 eV/Å unless a doubt says otherwise, by our optimiser, in which a learned potential only chooses the next point. Each energy is then a single point with a search for lower electronic states, magnetic ones included. The values in HSE06-D3(BJ), rev-vdW-DF2, RPBE and ωB97M-V are such single points on r²SCAN+rVV10's structures, and not those methods' own minima or saddles. RPBE has no dispersion term, so can put a state that dispersion binds, as it does a large adsorbed molecule, far too high.", "search": "Paths were searched with the potential PET-MAD (PET-MAD-S 1.6, learned from r²SCAN without spin), with D3(BJ) added. From 16 choices of reacting atoms it relaxed 308 poses with the bonds half made, tried to climb from 40 of them to saddles, and drove the bonds from 20 other starts, and found 46 paths, repeats included. The choices were of these sorts: at an OH bonded to one Si, with that group's own hydrogen; at an OH bonded to one Si, with the proton of a neighbour, an OH bonded to one Si; at an OH bonded to one Si, with that group's own hydrogen, from a start that also touches an OH bonded to one Si. A second learned potential made 190 further searches for saddles and relaxed 200 poses of the adsorbed gas. 5 of the lowest paths were then tried in DFT. The record gives one that runs downhill from the gas if there is one, and otherwise the lowest, preferring those without side reactions. A lower path, or another reaction altogether, may exist. Any barrier between the gas and the path's start wasn't searched for in DFT.", "warnings": "The optimiser's points go through the program's interface for dynamics, which can warn of a trajectory's energy whenever the search jumps to an unrelated structure. A real change of electronic state at a given structure shows against its single point, and is then listed as a doubt."}, "known_errors": ["This sort of step missed our check against measurements. Against 4 measured apparent activation energies, of silanes with silica's OH and of water with Al–CH₃, with zero-point terms added, r²SCAN+rVV10 was off by 0.27 eV on average (31% of their mean size), and too low in 2. On the same structures the error was 0.26 eV (30%) in HSE06-D3(BJ), 0.28 eV (33%) in rev-vdW-DF2, 0.48 eV (56%) in RPBE. Of 5 differences over 0.3 eV between those cases, r²SCAN+rVV10 had the right sign in 3, and was off by 0.45 eV (55%) on average. One reference was measured in supercritical CO₂, and one is our slope through two measured rates. No barrier of a metal precursor, or on a nitride, was checked. As a rough test of energies, one molecule's ligand exchanges in r²SCAN+rVV10 released this share of a whole cycle's measured heat, which includes the film's condensation: 72% for Al₂O₃.", "In 97 random steps of this kind, searched with one potential, a second search with twice the tries found a path more than 0.1 eV lower, or one with no barrier, in 16, where barriers averaged 0.9 eV. Three slower ones hadn't ended, and neither search can find a mechanism that wasn't among its routes.", "On our structures, mostly of non-metals, VASP's single points repeated 133 of r²SCAN+rVV10's barriers to 0.008 eV on average (1% of their mean size), and 159 reaction energies to 0.012 eV (1%). A finer k-mesh moved such values by under 0.01 eV on average (under 1%), and by 0.17 eV at most.", "Energies are electronic ones, extrapolated to no smearing, with no zero-point, thermal or entropy terms and no spin–orbit coupling. They hold for this slab and coverage, and the slab's size wasn't varied for this case."], "doubts": ["Some of these results are doubtful; see the notes after them."], "reacting_bonds": {"site_and_mechanism": "at an OH bonded to one Si, with that group's own hydrogen", "bonds_to_form": ["H109–N116", "Hf113–O105"], "bonds_to_break": ["O105–H109"], "bonds_free_to_break_or_stay": ["Hf113–N116"]}, "outcome": "No barrier was found along this path. DFT followed it downhill to the reacted state. It starts 0.31 eV below the reactants apart, with the gas's nearest atom 2.5 Å from one of the surface's. The gas can also stay whole, as the adsorbed complex, and the barrier from that is unknown.", "values": [{"quantity": "barrier from the path's start to its end", "definition": "No saddle was found, in r²SCAN+rVV10. The other methods didn't test that.", "eV": {"r²SCAN+rVV10": 0.0}}, {"quantity": "adsorption energy", "definition": "The energy of the adsorbed complex less that of the reactants apart. It's negative where the gas binds, before it reacts. Only places near the reacting sites were searched.", "eV": {"r²SCAN+rVV10": -1.24, "HSE06-D3(BJ)": -1.25, "rev-vdW-DF2": -1.06, "RPBE": 0.64, "ωB97M-V": -1.24}, "agreement": "The slab's 4 methods with dispersion agree on the sign, and span 0.19 eV, or 15% of r²SCAN+rVV10's value. RPBE, without dispersion, has the opposite sign to r²SCAN+rVV10."}, {"quantity": "reaction energy, with further reactions", "definition": "The energy of the products apart less that of the reactants apart. It's negative where the step releases energy. The surface after was relaxed from this path's end, and may not be in its lowest form. It isn't that of the equation as written, since other bonds have changed too (in the surface after the step, H102–N146 formed).", "eV": {"r²SCAN+rVV10": -2.78, "HSE06-D3(BJ)": -2.83, "rev-vdW-DF2": -2.53, "RPBE": -1.49, "ωB97M-V": -2.91}, "agreement": "The slab's 4 methods with dispersion agree on the sign, and span 0.38 eV, or 14% of r²SCAN+rVV10's value. RPBE, without dispersion, has the same sign as r²SCAN+rVV10."}, {"quantity": "reaction energy to the lowest product found", "definition": "The same equation's energy, to the lowest product of a separate search over sites and conformers, which a learned potential proposed and DFT relaxed. No path to that product was calculated. This case's series take this value. Its route or site, before it relaxed: at an OH bonded to one Si, with that group's own hydrogen. In it O98 is bonded to Si74 and Hf113; Hf113 is bonded to O98, N146, N161, N131 and O105.", "eV": {"r²SCAN+rVV10": -2.16, "HSE06-D3(BJ)": -2.17, "rev-vdW-DF2": -1.92, "RPBE": -0.65, "ωB97M-V": -2.21}, "agreement": "The slab's 4 methods with dispersion agree on the sign, and span 0.29 eV, or 13% of r²SCAN+rVV10's value. RPBE, without dispersion, has the same sign as r²SCAN+rVV10."}, {"quantity": "reaction energy before anything leaves", "definition": "The energy of the path's end less that of the reactants apart.", "eV": {"r²SCAN+rVV10": -2.32, "HSE06-D3(BJ)": -2.28, "rev-vdW-DF2": -2.01, "RPBE": 0.23, "ωB97M-V": -2.47}, "agreement": "The slab's 4 methods with dispersion agree on the sign, and span 0.46 eV, or 20% of r²SCAN+rVV10's value. RPBE, without dispersion, has the opposite sign to r²SCAN+rVV10."}, {"quantity": "desorption energy of what leaves, with further reactions", "definition": "The energy of the products apart less that of the path's end. It includes the surface's relaxation afterwards, and no barrier to it was searched for. It isn't that of the equation as written, since other bonds have changed too (in the surface after the step, H102–N146 formed).", "eV": {"r²SCAN+rVV10": -0.46, "HSE06-D3(BJ)": -0.55, "rev-vdW-DF2": -0.52, "RPBE": -1.71, "ωB97M-V": -0.44}, "agreement": "The slab's 4 methods with dispersion agree on the sign, and span 0.11 eV, or 24% of r²SCAN+rVV10's value. RPBE, without dispersion, has the same sign as r²SCAN+rVV10."}], "states": {"about": "All of these are r²SCAN+rVV10's, unless a key names another method. An atom's number is its place in the cell, and a bonded neighbour is any atom within about 1.3 times the sum of the covalent radii, which at a saddle can be a mere contact. Energies count from the surface before the step, with any arriving gas far away. Stiff vibrations are the harmonic ones above 1300 cm⁻¹, of the atoms around the reacting bonds alone. A slab's gap and edges are those of the whole thin slab at its k-points, surface states and underside included, so they aren't the material's own. Where a molecule has no bound empty level, its LUMO is a state of its box. The dipole is the whole cell's, and is positive where its positive end is on top.", "in_order": [{"state": "the surface before the step", "is": "a minimum", "lengths_Å": {"O105–H109": 0.96}, "stiff_vibrations_per_cm": [3733, 3803], "bonded_neighbours_Å": {"O105": "H109 0.96, Si81 1.63", "H109": "O105 0.96"}, "bader_charges_e": {"O105": -1.45, "H109": 0.62}, "gap_eV": {"r²SCAN+rVV10": 6.72, "HSE06-D3(BJ)": 7.77}, "band_edges_from_the_vacuum_eV": {"r²SCAN+rVV10": {"highest_filled": -8.31, "lowest_empty": -1.59}, "HSE06-D3(BJ)": {"highest_filled": -9.17, "lowest_empty": -1.4}}, "dipole_e_Å": -0.08}, {"state": "the arriving gas", "is": "a molecule of HfC₁₆H₄₀N₄", "lengths_Å": {"Hf113–N116": 2.04}, "bonded_neighbours_Å": {"Hf113": "N131 2.04, N146 2.04, N116 2.04, N161 2.05, C145 2.83", "N116": "C115 1.45, C117 1.46, Hf113 2.04"}, "bader_charges_e": {"Hf113": 2.4, "N116": -1.27}, "homo_lumo_gap_eV": {"r²SCAN+rVV10": 4.25, "HSE06-D3(BJ)": 4.66}}, {"state": "the adsorbed complex", "is": "a minimum off the path, the lowest that was found with the gas whole, which may lie at another site", "energy_eV": -1.24, "lengths_Å": {"Hf113–N116": 2.1, "N116–H101": 1.74, "N146–H109": 1.91}, "bonded_neighbours_Å": {"H101": "O97 1.00", "H109": "O105 0.99", "Hf113": "N161 2.01, N131 2.02, N146 2.08, N116 2.10", "N116": "C115 1.47, C117 1.47, Hf113 2.10", "N146": "C147 1.46, C145 1.47, Hf113 2.08"}, "bader_charges_e": {"H101": 0.62, "H109": 0.64, "Hf113": 2.4, "N116": -1.27, "N146": -1.27, "sum over the atoms from the gas": 0.14}, "gap_eV": {"r²SCAN+rVV10": 3.89, "HSE06-D3(BJ)": 4.64}, "dipole_e_Å": 0.61}, {"state": "the path's start", "is": "no minimum, but the point from which DFT's free relaxation began, as the potential's search placed it", "energy_eV": -0.31, "lengths_Å": {"H109–N116": 2.79, "Hf113–O105": 4.09, "O105–H109": 0.96, "Hf113–N116": 2.08}}, {"state": "the path's end", "is": "a minimum", "energy_eV": -2.32, "lengths_Å": {"H109–N116": 1.02, "Hf113–O105": 2.08, "O105–H109": 2.26, "Hf113–N116": 2.41}, "bonded_neighbours_Å": {"O105": "Si81 1.58, Hf113 2.08", "H109": "N116 1.02", "Hf113": "N131 2.06, N146 2.09, N161 2.10, N116 2.41, O105 2.08", "N116": "H109 1.02, C115 1.49, C117 1.49, Hf113 2.41"}, "bader_charges_e": {"O105": -1.56, "H109": 0.4, "Hf113": 2.51, "N116": -1.1}, "gap_eV": {"r²SCAN+rVV10": 3.46, "HSE06-D3(BJ)": 4.23}, "dipole_e_Å": 0.4}, {"state": "the surface after the step", "is": "a minimum", "lengths_Å": {"Hf113–O105": 1.96}, "stiff_vibrations_per_cm": [1408, 3425], "bonded_neighbours_Å": {"O105": "Si81 1.61, Hf113 1.96", "Hf113": "O105 1.96, O98 2.08, N131 2.07, N161 2.07, N146 2.47"}, "bader_charges_e": {"O105": -1.49, "Hf113": 2.58}, "gap_eV": {"r²SCAN+rVV10": 3.82, "HSE06-D3(BJ)": 4.52}, "band_edges_from_the_vacuum_eV": {"r²SCAN+rVV10": {"highest_filled": -4.62, "lowest_empty": -0.81}, "HSE06-D3(BJ)": {"highest_filled": -5.23, "lowest_empty": -0.71}}, "dipole_e_Å": 0.75, "other_bonds_since_the_reactants": "O98–Hf113 and H102–N146 formed, and Hf113–N146 lengthened by over a fifth, and O98–H102 parted"}, {"state": "the leaving gas", "is": "a molecule of C₄H₁₁N", "lengths_Å": {"H109–N116": 1.02}, "bonded_neighbours_Å": {"H109": "N116 1.02", "N116": "H109 1.02, C115 1.45, C117 1.45"}, "bader_charges_e": {"H109": 0.33, "N116": -1.04}, "homo_lumo_gap_eV": {"r²SCAN+rVV10": 5.15, "HSE06-D3(BJ)": 5.58}}]}, "structures": {"about": "Positions in Å of the reacting groups and the atoms that hold them, with the vacuum along +z. The slab is periodic in its plane, so two bonded atoms may be printed a cell apart. The minima and saddles are r²SCAN+rVV10's.", "the path's start": "Si81 5.04 12.33 12.81; O105 4.69 11.74 14.29; H109 5.36 11.37 14.87; Hf113 4.12 11.80 18.33; C114 6.75 9.44 19.26; C115 6.46 9.81 17.81; N116 5.95 11.17 17.59; C117 6.98 12.08 17.11; C118 8.08 12.41 18.12; H119 7.48 10.11 19.71; H120 5.84 9.50 19.86; H121 7.13 8.42 19.33; H122 7.38 9.68 17.22; H123 5.75 9.07 17.41; H124 7.46 11.66 16.21; H125 6.51 13.02 16.80; H126 7.64 12.81 19.04; H127 8.66 11.52 18.38; H128 8.77 13.15 17.72; C129 5.45 15.51 17.43; C130 4.32 14.55 17.08; N131 3.80 13.82 18.22; C132 3.21 14.66 19.26; C133 2.12 15.60 18.79; H134 5.88 15.97 16.54; H135 6.25 14.98 17.96; H136 5.09 16.31 18.08; H137 3.52 15.10 16.56; H138 4.68 13.82 16.33; H139 3.99 15.25 19.77; H140 2.81 14.00 20.03; H141 1.33 15.06 18.26; H142 2.50 16.37 18.11; H143 1.67 16.11 19.64; C144 3.00 8.15 17.87; C145 2.98 9.36 16.94; N146 2.62 10.61 17.59; C147 1.19 10.70 17.88; C148 0.78 12.07 18.36; H149 3.71 8.31 18.69; H150 2.02 7.96 18.31; H151 3.30 7.24 17.34; H152 2.29 9.16 16.10; H153 3.97 9.47 16.48; H154 0.91 9.95 18.63; H155 0.62 10.44 16.97; H156 1.00 12.83 17.61; H157 -0.29 12.09 18.58; H158 1.31 12.35 19.28; C159 5.73 11.61 22.17; C160 4.81 12.32 21.18; N161 3.99 11.44 20.33; C162 3.17 10.49 21.06; C163 2.22 11.11 22.08; H164 5.16 11.03 22.90; H165 6.32 12.34 22.72; H166 6.41 10.93 21.66; H167 4.17 13.02 21.74; H168 5.42 12.95 20.52; H169 3.80 9.74 21.57; H170 2.59 9.93 20.32; H171 1.58 10.34 22.52; H172 1.58 11.86 21.61; H173 2.76 11.60 22.89", "the path's end": "Si81 4.97 12.34 12.86; O105 4.73 11.76 14.31; H109 5.85 9.94 15.05; Hf113 4.20 11.63 16.32; C114 7.10 9.34 18.10; C115 6.45 9.07 16.76; N116 6.16 10.29 15.95; C117 7.38 11.10 15.66; C118 7.47 12.35 16.51; H119 8.09 9.79 17.99; H120 6.49 10.01 18.70; H121 7.22 8.40 18.64; H122 7.10 8.41 16.17; H123 5.50 8.55 16.90; H124 8.27 10.48 15.78; H125 7.33 11.39 14.61; H126 6.62 13.02 16.32; H127 7.49 12.13 17.57; H128 8.36 12.92 16.25; C129 5.26 15.71 16.21; C130 4.40 14.65 15.52; N131 3.83 13.65 16.42; C132 3.12 14.27 17.54; C133 1.94 15.17 17.15; H134 5.76 16.32 15.45; H135 6.03 15.25 16.84; H136 4.67 16.39 16.83; H137 3.61 15.16 14.95; H138 5.02 14.14 14.79; H139 3.82 14.87 18.14; H140 2.77 13.48 18.21; H141 1.18 14.61 16.61; H142 2.26 16.00 16.52; H143 1.50 15.59 18.05; C144 2.77 7.94 16.42; C145 2.79 9.16 15.50; N146 2.47 10.47 16.10; C147 1.16 10.43 16.77; C148 0.57 11.80 17.00; H149 3.45 8.04 17.27; H150 1.77 7.76 16.82; H151 3.07 7.06 15.85; H152 2.09 8.96 14.69; H153 3.77 9.23 15.02; H154 1.23 9.89 17.72; H155 0.47 9.85 16.14; H156 0.43 12.33 16.06; H157 -0.40 11.71 17.49; H158 1.21 12.41 17.65; C159 6.11 12.10 20.24; C160 5.04 12.54 19.24; N161 4.44 11.51 18.40; C162 3.86 10.42 19.17; C163 2.79 10.84 20.17; H164 5.75 11.32 20.91; H165 6.40 12.95 20.85; H166 7.01 11.73 19.74; H167 4.26 13.06 19.82; H168 5.46 13.31 18.59; H169 4.63 9.84 19.71; H170 3.41 9.71 18.46; H171 2.32 9.96 20.61; H172 2.01 11.43 19.68; H173 3.20 11.44 20.99"}, "notes_on_the_results": {"doubts": ["What leaves is still bonded at the path's end (Hf113–N116), yet its leaving costs little or nothing. The surface's rearrangement afterwards probably hides that cost, so the desorption energy and the largest rise may be far too low.", "By the surface after the step, H102–N146 formed, and O98–H102 parted too. The equation doesn't show that, and the energies include it."]}, "run_times": ["search for the step's paths with the learned potential PET-MAD and D3(BJ) (173 atoms): 9,127 s on 16 vCPUs (Intel Xeon).", "first guesses at the step's saddles with the learned potential PET-MAD and D3(BJ) (173 atoms): 710 s on 16 vCPUs (Intel Xeon).", "searches for saddles and their ends with a learned potential, and not DFT, 3 runs (173 atoms): 34 to 293 s each on one shared H100.", "turning groups about their bonds, with no energies: 4 s on 4 vCPUs (AMD EPYC).", "relaxations with a learned potential, and not DFT, 2 runs (157 to 173 atoms): 51 to 65 s each on one shared H100.", "checks of the proposed structures with the learned potential PET-MAD and D3(BJ), 2 runs (173 atoms): 97 to 828 s each on 8 vCPUs (AMD EPYC).", "r²SCAN+rVV10 relaxation in our DFT code, with the learned potential PET-MAD choosing the steps, 11 runs (112 to 173 atoms): 39 to 421 s each on 16 vCPUs (AMD EPYC, Intel Xeon).", "r²SCAN+rVV10 single point in our DFT code, with a search for lower electronic states, 13 runs (112 to 173 atoms): 45 to 209 s each on 16 vCPUs (AMD EPYC).", "r²SCAN+rVV10 relaxation of a molecule in our DFT code, with the learned potential PET-MAD choosing the steps (61 atoms): 201 s on 16 vCPUs (AMD EPYC).", "r²SCAN+rVV10 single point of a molecule in our DFT code, with a search for lower electronic states (61 atoms): 147 s on 16 vCPUs (AMD EPYC).", "r²SCAN+rVV10 search for saddles and their ends in our DFT code, with the learned potential PET-MAD choosing the steps (173 atoms): 4,716 s on 16 vCPUs (AMD EPYC).", "search for the lowest product with the learned potential PET-MAD and D3(BJ) (173 atoms): 1,316 s on 16 vCPUs (AMD EPYC).", "r²SCAN+rVV10 relaxation of a molecule in our DFT code, with the learned potential PET-MAD choosing the steps, 2 runs (16 atoms): 47 to 57 s each on 8 vCPUs (AMD EPYC).", "r²SCAN+rVV10 single point of a molecule in our DFT code, with a search for lower electronic states, 2 runs (16 atoms): 41 to 44 s each on 8 vCPUs (AMD EPYC).", "rev-vdW-DF2 single point in our DFT code, with a search for lower electronic states, 2 runs (112 to 157 atoms): 35 to 89 s each on 16 vCPUs (AMD EPYC).", "RPBE single point in our DFT code, with a search for lower electronic states, 2 runs (112 to 157 atoms): 21 to 64 s each on 16 vCPUs (AMD EPYC, Intel Xeon).", "HSE06-D3(BJ) single point in our DFT code, with a search for lower electronic states, 2 runs (112 to 157 atoms): 14 to 17 s each on one H200.", "ωB97M-V single point in our DFT code, with a search for lower electronic states, 2 runs (112 to 157 atoms): 28 to 40 s each on one H200.", "rev-vdW-DF2 single point of a molecule in our DFT code, with a search for lower electronic states (61 atoms): 42 s on 16 vCPUs (AMD EPYC).", "RPBE single point of a molecule in our DFT code, with a search for lower electronic states (61 atoms): 34 s on 16 vCPUs (AMD EPYC).", "HSE06-D3(BJ) single point of a molecule in our DFT code, with a search for lower electronic states (61 atoms): 15 s on one H200.", "ωB97M-V single point of a molecule in our DFT code, with a search for lower electronic states (61 atoms): 46 s on one H200.", "rev-vdW-DF2 single point of a molecule in our DFT code, with a search for lower electronic states (16 atoms): 35 s on 8 vCPUs (AMD EPYC).", "RPBE single point of a molecule in our DFT code, with a search for lower electronic states (16 atoms): 22 s on 8 vCPUs (AMD EPYC).", "HSE06-D3(BJ) single point of a molecule in our DFT code, with a search for lower electronic states (16 atoms): 46 s on 8 vCPUs (AMD EPYC).", "ωB97M-V single point of a molecule in our DFT code, with a search for lower electronic states (16 atoms): 105 s on 8 vCPUs (AMD EPYC).", "rev-vdW-DF2 single points on 3 structures in our DFT code, with a search for lower electronic states (173 atoms): 245 s on 16 vCPUs (AMD EPYC).", "RPBE single points on 3 structures in our DFT code, with a search for lower electronic states (173 atoms): 201 s on 16 vCPUs (AMD EPYC).", "HSE06-D3(BJ) single points on 3 structures in our DFT code, with a search for lower electronic states (173 atoms): 41 s on one H200.", "ωB97M-V single points on 3 structures in our DFT code, with a search for lower electronic states (173 atoms): 103 s on one H200.", "r²SCAN+rVV10 force constants by finite differences in our DFT code, 5 runs (61 to 173 atoms): 254 to 2,947 s each on 16 vCPUs (AMD EPYC, Intel Xeon).", "r²SCAN+rVV10 force constants by finite differences in our DFT code (16 atoms): 292 s on 8 vCPUs (AMD EPYC)."]}